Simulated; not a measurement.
{"formula": "CrSeS", "space_group": "P2_1/m", "property": "magnetocrystalline anisotropy and orbital moments", "method": {"name": "r²SCAN with spin–orbit coupling, in the projected form, by second variation, summed by tetrahedra", "program": "dft", "known_error": "On 20 ferromagnetic metals in our tests, given their measured structures and orders, it had the measured easy direction for 16 and the anisotropy constant within a factor of two for 10, but another order can reverse its sign. r²SCAN has no unique form for spins that can tilt. On 60 random magnets with small cells, in the DFT code but with smearing, older PAW data and coarser k-meshes, the spin–orbit part in its multicollinear form, which we trust less, differed from the projected form's by a median of 21%, and had the other sign for 6. In the projected form, second variation came within 10% of self-consistent runs for 56 of the 58 of those that had both."}, "notes": ["These values belong to the calculated collinear order, which may well not be the real one, and another order would have others.", "The anisotropy field is 2K/M, the magnetic hardness is √(K/μ₀M²), and the bound on the energy product is for a coercivity as large as that field.", "The anisotropy is for 0 K, and includes the dipolar energy. We haven't tested the orbital moments against measurements.", "The remaining notes are on the crystal's structure and ground state.", "Without a U, r²SCAN+rVV10 can turn an insulating sulfide or selenide with moments into a metal, as r²SCAN did GaV₄S₈ in our tests, though most such metals had no gap in HSE06 either.", "r²SCAN+rVV10 can give a metal moments that are too large, or that the real one lacks, and can choose the wrong order."], "caution": "The crystal's structure or ground state is in some doubt; see the notes after the results.", "structure": {"cell": {"a": 5.99, "b": 3.424, "c": 5.499, "beta": 89.48}, "sites": [["Cr", "2e", 0.2242, 0.25, 0.0042], ["Se", "2e", 0.5751, 0.25, 0.2488], ["S", "2e", 0.9173, 0.25, 0.7495]], "relaxed_in": "r²SCAN+rVV10", "starting_structure": "a calculated one from the Alexandria database"}, "values": {"anisotropy_constant_MJ_per_m3": 0.41, "anisotropy_energy_meV_per_magnetic_atom": 0.14, "easy_axis": "[203]", "hard_axis": "b", "direction_is_clear_of_the_k_point_error": true, "anisotropy_field_T": 2.2, "magnetic_hardness_parameter": 1.54, "bound_on_the_energy_product_kJ_per_m3": 43, "spin_magnetisation_T": 0.47, "orbital_moments_μB": {"spins along [203]": {"Cr": -0.01, "Se": 0.007, "S": -0.003}, "spins along [1 0 −0.81]": {"Cr": -0.014, "Se": 0.007, "S": -0.002}}}, "ground_state": {"method": "r²SCAN+rVV10", "program": "dft", "energy_above_hull_meV_per_atom": 103, "magnetic_order": "ferromagnetic"}, "notes_on_the_results": {"notes": ["Spin–orbit coupling is added to the collinear state by second variation. In r²SCAN the spin moments within atomic spheres are Cr 2.46, Se −0.22, S −0.18 μB.", "The easiest direction is [203]. Spins along [1 0 −0.81] cost 0.145 meV per magnetic atom more, and along b, the hardest, 0.301. The barrier between the first two is K = 0.41 MJ/m³, to within about 0.06 from the k-points and how they are summed.", "In meV per magnetic atom, the energy along [1 0 −0.81] less that along [203] is made of +0.141 from spin–orbit coupling in second variation with smearing, +0.013 from removing the smearing and −0.010 from the dipolar fields between the atoms (without a sample's shape). Half the change in each element's spin–orbit energy is Cr −0.032, Se +0.181, S −0.014. That splits what two elements cause together equally between them, and would add up to the first part if second order were exact.", "Orbital moments are means over a site's atoms, projected on orthogonalised (Löwdin) atomic orbitals, in second variation, and positive where parallel to the atom's spin.", "The dipolar part is summed over the spin density of the run without spin–orbit coupling. It leaves out each atom's field on itself, taking an atom to be all the points that lie nearest to it.", "In its projected form, r²SCAN sees the spin density only along the direction that is being tested, so a tilt of the spins away from that direction has no exchange field.", "The finest k-mesh has 9,720 points. The directions' energies are summed on it by tetrahedra, which have no smearing but converge more slowly with the k-mesh. The density, the spin and orbital moments and the elements' shares have a Gaussian smearing of 0.1 eV. The PAW data and the cutoff, of 528 eV, are the defaults of the DFT code.", "The remaining notes are on the crystal's structure and ground state.", "The crystal's relaxation moved far from the starting structure."]}, "run_times": {"this_property": ["r²SCAN single point (6 atoms, 360 k-points, spin-polarised): 27 s on 4 vCPUs (Intel Xeon).", "NumPy and SciPy, dipolar sum over the spin density: 3 s on 4 vCPUs (Intel Xeon).", "r²SCAN single point with force-theorem magnetic anisotropy, continued from the converged state, 2 runs (6 atoms, 360 k-points, spin-polarised): 3.6 min (2,880-point k-mesh for the non-self-consistent bands) and 8.1 min (9,720-point k-mesh for the non-self-consistent bands) on 4 vCPUs (Intel Xeon).", "Together these used 49 vCPU-minutes."]}}